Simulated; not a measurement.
{"step": "SiH3N(CH3)2* → SiH2N(CH3)2* + H*", "face": "MnP-type RhSi(011)", "about": "Part of a network of reactions for the thermal atomic layer deposition of RhSi on itself. The slab was cut from the crystal at rev-vdW-DF2's lattice (a = 5.570, b = 3.107, c = 6.393 Å), and is 7.0 Å thick, with its lowest 50% of atoms held and Si outermost. In rev-vdW-DF2 it had the lowest surface energy of 38 endings of 9 low-index faces that aren't polar, each in its smallest cell, at chemical potentials midway between those of the film's equilibria with its two neighbouring solids. In rev-vdW-DF2's tests of this slab with Cl, CO and an adatom, a finer k-mesh than the energies' moved an energy of adsorption by up to 0.02 eV (1.2%), and more held layers by 0.05 eV (3.8%), where the percentages are of those energies' mean size. The film is taken to be this form of the crystal, though it may grow in another, or be amorphous.", "method": "Plane-wave PAW DFT in our DFT code. rev-vdW-DF2 made the structures and vibrations, from starts that learned potentials proposed, and r²SCAN+rVV10, optB88-vdW and RPBE are single points on those structures. optB88-vdW is close kin to rev-vdW-DF2, so their agreement shows little, and RPBE has no dispersion, so it binds large fragments too weakly. A star marks what is adsorbed. Each fragment is alone in its cell on a clean face, where a film that grows is crowded and rough. Energies are electronic, with no zero-point energy unless they say so. The slab is Rh48Si48, with its lowest 48 atoms held, in a cell of 1.58 nm² by 25 Å, with a dipole correction. Its k-mesh is 2×2 shifted for structures and 2×2 shifted for energies, which are extrapolated from a Gaussian smearing of 0.2 eV. Each energy had a search for lower electronic states. rev-vdW-DF2's also tested for a magnet, and the other methods have spin only where it found one. Wavenumbers are with the slab held still, so by the reduced mass the stretch of a bond to one of its atoms is too low, by up to about half where that atom is much the lighter. Reactants and products are each at their lowest found, and apart, from runs that aren't among those timed here. For a metal complex that any cycle doses, a whole silane, H2, O2, O3 and N2O, that is only among the forms in which it lands from the gas. Free molecules and solids were relaxed in rev-vdW-DF2 too, in cells and meshes of their own, and each method has one cutoff for them and the slab. Atoms count as bonded within 1.22 times the sum of their covalent radii plus 0.1 Å, and hollows of different stacking aren't told apart.", "search": "The learned potential PET-MAD began 18 scans and 40 guesses with the bonds half made, and refined the lowest, which it also tried at 24 other places. Another learned potential climbed from 32 copies of the lowest tops. DFT tried 1 of the lowest paths, and a lower one may exist. Moves between sites and conformers are taken to be faster than the step. One calculator jumped between all these structures, which is the likely cause of any warning on its trajectory's energy.", "known_errors": ["Against 15 barriers of small molecules on Ru, Rh, Ir and NiAl, derived from measurements (three are those of functionals that match molecular beams, one of them RPBE), the mean absolute error was 0.41 eV (46% of the mean size) in rev-vdW-DF2, 0.50 (55%) in r²SCAN+rVV10, 0.35 (39%) in optB88-vdW and 0.16 (18%) in RPBE. On average rev-vdW-DF2 put the 7 from the gas 0.56 eV (77%) too low, the 5 splittings on the surface 0.29 eV (31%) too low and the 3 recombinations 0.28 eV (22%) too high. In rev-vdW-DF2, 29 differences between them of over 0.2 eV (0.87 on average) were 58% off, and 86% had the right sign. So rev-vdW-DF2 missed our pass mark (0.2 eV and 25%, with differences under 50% off and 85% right in sign). RPBE met it. Trends between faces are barely tested. No measured case had a halogen, a precursor or a large ligand, or was on Mo or a silicide.", "A random 162 steps were searched again on PET-MAD alone, about three times as hard and from another seed. In rev-vdW-DF2 its top was over 0.1 eV lower (about 14% of a typical barrier) in 24, and that much higher in 11. Only 10 of the lower ones were converged saddles that lead to the products, and those were at most 0.5 eV lower.", "As a test of the program alone, VASP made r²SCAN+rVV10 single points on the same structures for 1099 steps of smaller fragments without spin. Its barriers differed from our DFT code's by a mean 0.004 eV (0.6% of their mean size), and by at most 0.03."], "outcome": "The top is a saddle that was converged on DFT's forces, with a negative curvature along its mode. DFT relaxations from its two sides gave the structures before and after it. Those could stop at 0.05 eV/Å, so either may be a shelf and no true minimum.", "top_above_the_reactants_eV": {"rev-vdW-DF2": 0.05, "r²SCAN+rVV10": 0.07, "optB88-vdW": 0.07, "RPBE": 0.07, "range": "0.02 eV, of values near zero (0.02 eV without RPBE)"}, "top_above_the_free_molecule_eV": {"rev-vdW-DF2": -1.71, "r²SCAN+rVV10": -1.92, "optB88-vdW": -1.63, "RPBE": -0.54, "range": "1.38 eV, 95% of their mean size (0.29 eV without RPBE)", "signs": "agree"}, "reaction_energy_eV": {"rev-vdW-DF2": -0.9, "r²SCAN+rVV10": -0.98, "optB88-vdW": -0.88, "RPBE": -0.83, "range": "0.15 eV, 17% of their mean size (0.10 eV without RPBE)", "signs": "agree"}, "rates": {"about": "By transition-state theory, at kT/h over the highest in free energy of the top and the two sides, with no tunnelling, diffusion or count of equivalent paths. Where two fragments meet, a constant is per site, and is to be multiplied by both coverages. The adsorbate's atoms vibrate harmonically on a rigid slab, with imaginary modes and those under 50 cm⁻¹ raised to that, which understates the entropy of what is loosely bound.", "°C": [200, 300, 400], "forward": {"rev-vdW-DF2_zero_point_change_to_the_top_eV": -0.05, "rev-vdW-DF2_prefactor_over_the_top_at_300_°C_per_s": "8.3e+12", "log10_rate_constant_per_s": {"rev-vdW-DF2": [12.8, 12.9, 12.9], "r²SCAN+rVV10": [12.6, 12.7, 12.8], "optB88-vdW": [12.7, 12.8, 12.8], "RPBE": [12.6, 12.7, 12.8], "range": [0.2, 0.2, 0.1], "range_without_RPBE": [0.2, 0.2, 0.1]}}, "backward": {"rev-vdW-DF2_zero_point_change_to_the_top_eV": -0.03, "rev-vdW-DF2_prefactor_over_the_top_at_300_°C_per_s": "2.9e+13", "log10_rate_constant_per_s": {"rev-vdW-DF2": [3.7, 5.4, 6.7], "r²SCAN+rVV10": [2.6, 4.5, 5.9], "optB88-vdW": [3.6, 5.4, 6.6], "RPBE": [4.1, 5.8, 7.0], "range": [1.5, 1.3, 1.1], "range_without_RPBE": [1.1, 0.9, 0.8]}}, "from_the_gas": {"about": "Of an ideal gas that is trapped at every collision, and then either leaves or takes this step, on 15 sites a nm².", "collisions_per_site_and_s_at_10_Pa": [9300.0, 8500.0, 7800.0], "log10_chance_per_collision": {"rev-vdW-DF2": [0.0, 0.0, 0.0], "r²SCAN+rVV10": [0.0, 0.0, 0.0], "optB88-vdW": [0.0, 0.0, 0.0], "RPBE": [-0.3, -1.0, -1.6], "range": [0.3, 1.0, 1.6], "range_without_RPBE": [0.0, 0.0, 0.0]}}}, "in_rev-vdW-DF2": {"apart": {"SiH3N(CH3)2*": "N to 1 Si; Si to 1 Rh and 1 Si; H to 1 Rh", "SiH2N(CH3)2*": "N to 1 Si; Si to 2 Rh and 1 Si; H to 1 Rh", "H*": "H to 1 Si"}, "along_the_path": {"before": {"eV_against_the_top_on_the_structures_mesh": -0.05, "parting_Si10–H12_Å": 1.79, "bonded": "N to 1 Si; Si to 1 Rh and 1 Si; H to 1 Rh"}, "top": {"eV_against_the_top_on_the_structures_mesh": 0.0, "parting_Si10–H12_Å": 2.11, "bonded": "N to 1 Si; Si to 1 Rh and 1 Si; H to 1 Rh"}, "after": {"eV_against_the_top_on_the_structures_mesh": -0.14, "parting_Si10–H12_Å": 2.87, "bonded": "N to 1 Si; Si to 2 Rh and 1 Si; H to 2 Rh"}}, "at_the_top": {"bonds_to_the_slab_Å": {"N5–Si(s)": [1.94], "Si10–Rh(s)": [2.33], "Si10–Si(s)": [2.82], "H12–Rh(s)": [1.65]}, "own_bonds_Å": {"C1–N5": 1.49, "N5–C6": 1.49, "N5–Si10": 1.89, "Si10–H11": 1.5, "Si10–H13": 1.49}, "bader_charge_e": 0.03, "bader_charges_e": {"C1": 0.28, "N5": -1.52, "C6": 0.28, "Si10": 2.24}, "work_function_eV": {"clean": 4.84, "with_it": 4.18}, "d_band_centre_of_the_bonded_atoms_when_clean_eV": -2.07, "largest_move_of_a_slab_atom_Å": 0.23, "wavenumbers_cm-1": "347i 56 72 117 209 222 248 270 293 315 355 447 476 505 551 708 811 880 927 1007 1077 1104 1151 1209 1386 1412 1417 1427 1439 1447 1688 2107 2143 2923 2927 3001 3002 3018 3023", "structure_Å": "C1 0.00 0.00 2.65; H2 1.02 0.40 2.59; H3 -0.33 -0.05 3.70; H4 -0.66 0.66 2.08; N5 -0.03 -1.37 2.06; C6 0.93 -2.25 2.79; H7 1.94 -1.84 2.69; H8 0.91 -3.25 2.35; H9 0.64 -2.30 3.85; Si10 -1.77 -2.10 1.92; H11 -1.73 -3.16 2.97; H12 -2.92 -3.37 0.69; H13 -2.61 -0.98 2.45; Si(s) 0.32 -1.44 0.15; Rh(s) -1.81 -2.69 -0.33"}}, "doubts": ["Some of these results are doubtful; see the notes after them."], "notes_on_the_results": {"doubts": ["On PET-MAD the molecule broke as it landed in 15 of 112 tries, so it probably also has a faster way to split than this one."]}, "run_times": ["a search for a fragment's poses with the learned potential PET-MAD (109 atoms): 950 s on 16 vCPUs (AMD EPYC).", "a search for a step's saddles with the learned potential PET-MAD (109 atoms): 734 s on 16 vCPUs (AMD EPYC).", "rev-vdW-DF2 search for a saddle and its ends in our DFT code, with the learned potential PET-MAD choosing the steps (109 atoms): 465 s on 16 vCPUs (AMD EPYC).", "rev-vdW-DF2 relaxation of a slab in our DFT code (96 atoms): 34 s on 16 vCPUs (AMD EPYC).", "rev-vdW-DF2 single point on a slab in our DFT code, with a search for lower electronic states, 3 runs (96 to 109 atoms): 30 to 366 s each on 16 vCPUs (AMD EPYC, Intel Xeon).", "r²SCAN+rVV10 single point on a slab in our DFT code, with a search for lower electronic states, 2 runs (96 to 109 atoms): 138 to 487 s each on 16 vCPUs (AMD EPYC, Intel Xeon).", "optB88-vdW single point on a slab in our DFT code, with a search for lower electronic states, 2 runs (96 to 109 atoms): 26 to 46 s each on 16 vCPUs (AMD EPYC).", "RPBE single point on a slab in our DFT code, with a search for lower electronic states, 2 runs (96 to 109 atoms): 19 to 53 s each on 16 vCPUs (AMD EPYC, Intel Xeon).", "searches for saddles and their ends with a learned potential, and not DFT (109 atoms): 10 s on one shared H100.", "rev-vdW-DF2 force constants of an adsorbate by finite differences in our DFT code, 3 runs (109 atoms): 642 to 986 s each on 16 vCPUs (AMD EPYC, Intel Xeon)."]}